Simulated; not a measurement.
{"formula": "ZrMoP", "space_group": "P-62m", "property": "surface energy and work function", "of": {"face": "(0 0 0 1)", "terminations": ["Mo3P2, with Zr3P at 1.72 Å beneath it as cut", "Zr3P, with Mo3P2 at 1.72 Å beneath it as cut"]}, "method": {"name": "r²SCAN on a slab", "program": "dft", "known_error": "In our r²SCAN tests, work functions were 0.2 eV too low on average and up to 0.7 (37 faces of 16 crystals), and five elements' mean surface energies within 21% of measurement; compounds' are untested."}, "notes": ["The surface stress is rough: in our test on one face of a metal, it went from 0.8 to 1.9 N/m with the mesh and the thickness.", "The cut breaks 21.6 Zr–Mo (2.95 to 2.99 Å), 14.4 Zr–P (2.73 Å), 7.2 Mo–P (2.45 Å) and 7.2 Zr–Zr (3.45 Å) bonds per nm², for the two new faces together.", "The slab's two sides differ, so its energy and stress are their means, and any pair of numbers is in the order of the terminations.", "The slab is bare and stoichiometric. A learned potential (PET-OMat) chose its cut and starting positions, from which r²SCAN relaxed it, with its middle held. A reconstruction may have been missed, and no other thickness was tried."], "values": {"mean_surface_energy_J_per_m2": 2.68, "work_function_eV": [4.12, 3.62], "mean_tensile_surface_stress_averaged_over_directions_N_per_m": 2.7, "outer_atoms_move_out_from_slab_middle_A": [{"Mo": -0.16, "P": 0.04}, {"Zr": -0.06, "P": 0.05}]}, "structure": {"cell": {"a": 6.938, "c": 3.445}, "sites": [["Zr", "3f", 0.4034, 0, 0], ["Mo", "3g", 0.7485, 0, 0.5], ["P", "1a", 0, 0, 0], ["P", "2d", "1/3", "2/3", 0.5]], "relaxed_in": "r²SCAN", "starting_structure": "a calculated one from the Materials Project", "slab": {"atoms": 27, "thickness_A": 10.3, "surface_cell": {"a": 6.94, "b": 6.94, "gamma": 120.0}}}, "ground_state": {"method": "r²SCAN", "program": "dft", "energy_above_hull_meV_per_atom": 0, "magnetic_order": "none"}, "run_times": {"this_property": ["The learned potential PET-OMat, first guess at the structure, which DFT may not use (9 atoms): 9 s on 4 vCPUs (AMD EPYC).", "The learned potential PET-OMat, screening and relaxations of candidate slabs, 4 runs (at most 112 atoms): from 22 s (1 face) to 2.6 min (9 faces) on 16 vCPUs, summing to 4.8 min.", "r²SCAN relaxation in a fixed cell, 4 runs (cell with vacuum): from 22 s (27 atoms, 33 k-points, 5 steps) to 2.8 min (54 atoms, 22 k-points, 6 steps) on 16 vCPUs (AMD EPYC), summing to 4.6 min.", "r²SCAN single point, 5 runs: from 21 s (27 atoms, 64 k-points, cell with vacuum) to 2.4 min (54 atoms, 48 k-points, cell with vacuum) on 16 vCPUs (AMD EPYC), summing to 5.4 min.", "r²SCAN single point, 3 runs (9 atoms): from 32 s (1,216 k-points) to 93 s (1,520 k-points) on 4 vCPUs (AMD EPYC), summing to 3.5 min.", "Together these used 4.2 vCPU-hours.", "These runs were for 4 cuts of its faces together."]}}